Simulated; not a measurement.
{"formula": "Tl3Y3HfS8", "space_group": "R-3m", "property": "band gap", "method": {"name": "HSE06, without phonons or spin–orbit coupling, but for the values that name the coupling", "program": "dft", "known_error": "In our tests on 150 semiconductors to which it gave 1 to 4 eV, HSE06 missed the measured gap by 0.3 eV on average, and was up to about 1 eV too narrow in ionic ones."}, "notes": ["The change that spin–orbit coupling makes to the gap is from HSE06 made self-consistent with it.", "In our tests on 16 gaps under 4 eV, HSE06 with the coupling was 0.2 eV narrower than measured on average, and it can be 1 eV narrower in an ionic crystal.", "Coordinates of k are in the reciprocal axes of the conventional cell."], "values": {"band_gap_eV": 1.8, "gap_type": "direct", "valence_top_at": "zone-boundary point k = (0, 0, 1.5)", "conduction_bottom_at": "zone-boundary point k = (0, 0, 1.5)", "least_direct_gap_eV": 1.8, "band_gap_with_spin_orbit_eV": 1.75, "least_direct_gap_with_spin_orbit_eV": 1.75}, "structure": {"cell": {"a": 7.827, "c": 22.537}, "sites": [["Tl", "9d", 0.5, 0, 0.5], ["Y", "9e", 0.5, 0, 0], ["Hf", "3a", 0, 0, 0], ["S", "6c", 0, 0, 0.2667], ["S", "18h", 0.1572, 0.8428, 0.0643]], "relaxed_in": "r²SCAN+rVV10", "starting_structure": "a calculated one from the Alexandria database"}, "ground_state": {"method": "r²SCAN+rVV10", "program": "dft", "energy_above_hull_meV_per_atom": 8, "band_gap_eV": 1.38, "band_gap_with_spin_orbit_eV": 1.33, "magnetic_order": "none"}, "run_times": {"this_property": ["HSE06 single point (15 atoms, 50 k-points): 14 s on 16 vCPUs (AMD EPYC).", "HSE06 single point with band energies (15 atoms, 16 k-points, bands at 1 k-point): 9 s on 16 vCPUs (AMD EPYC).", "HSE06+SOC single point with band energies (15 atoms, 16 k-points, bands at 1 k-point): 2.2 min on 32 vCPUs (Intel Xeon).", "Together these used 75 vCPU-minutes."]}}